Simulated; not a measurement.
{"formula": "V5CoIr4", "space_group": "P4/mmm", "property": "magnetic ground state among collinear orders", "method": {"name": "r²SCAN", "program": "dft", "known_error": "On metals of V to Ni other than oxides and halides in our tests, it told rightly whether a magnet has a net moment or is an antiferromagnet in 82 of 96, made strong magnets' net moments 14% too large on average, and gave moments to 13 of 22 that have no magnetic order. Its competing phases and elements may have used any of our builds. Put on one zero, their energies agreed within 0.13 meV per atom in nine of ten, but about one magnetic run in fifty ended in another state."}, "notes": ["The moments are spins alone, and a site's is that within a sphere whose radius is about 0.4 of its atom's shortest bond.", "A label such as V1 counts that element's sites, in the structure's order.", "The values with spin–orbit coupling rest on a further run, with no atom moved and the spins started along c. All the others leave it out.", "The polarisation is averaged over about 0.1 eV.", "Moments that are too large can reverse the polarisation's sign, as they do in iron.", "r²SCAN puts the magnetic metals Cr, Fe and Co too low in energy beside many of their compounds, so one that has been made can seem unstable, most of all where that element is among its competing phases.", "In our tests r²SCAN made most magnetic metals' net moments too large, a few by over half. A weak moment can be several times too large, and even a large one may not be real."], "caution": "Some of these results are doubtful; see the notes after them.", "values": {"magnetic_order": "ferrimagnetic", "kind_of_order_is_decided_in_this_method": false, "net_moment_μB_per_formula_unit": 1.88, "magnetisation_T": 0.16, "site_moments_μB": {"V1": -0.82, "V2": 0.05, "V3": 0.55, "Co": 1.54, "Ir2": -0.04}, "spin_polarisation_at_fermi_level_percent": 14, "with_spin_orbit": {"sizes_of_spin_moments_μB": {"V": {"from": 0.01, "to": 0.84}, "Co": 1.53}, "net_spin_moment_μB_per_formula_unit": 1.77}, "without_it_on_the_same_k_points": {"sizes_of_spin_moments_μB": {"V": {"from": 0.0, "to": 0.82}, "Co": 1.53}, "net_spin_moment_μB_per_formula_unit": 1.73}, "list_of_orders": [{"order": "spins opposed in none of the Co–Co pairs at 2.75 Å, all of the V1–V2 pairs at 3.63 Å and all of the V1–V3 pairs at 7.22 Å", "energy_meV_per_magnetic_atom": -3.2}, {"order": "parallel spins", "energy_meV_per_magnetic_atom": -2.2}, {"order": "parallel spins (0.3 to 0.7 μB on V)", "energy_meV_per_magnetic_atom": -0.9}, {"order": "parallel spins (0.2 to 0.5 μB on only 4/5 of the V)", "energy_meV_per_magnetic_atom": 0}]}, "structure": {"cell": {"a": 2.768, "c": 17.467}, "sites": [["V", "1a", 0, 0, 0], ["V", "2g", 0, 0, 0.2066], ["V", "2g", 0, 0, 0.4107], ["Co", "1d", 0.5, 0.5, 0.5], ["Ir", "2h", 0.5, 0.5, 0.1017], ["Ir", "2h", 0.5, 0.5, 0.3123]], "relaxed_in": "r²SCAN", "starting_structure": "a calculated one from the Alexandria database"}, "ground_state": {"method": "r²SCAN", "program": "dft", "energy_above_hull_meV_per_atom": 79}, "notes_on_the_results": {"notes": ["By their coarse meshes of k-points, the list's energies can be several meV off.", "The magnetic order is undecided, since the lowest states are too close to rank with confidence. One of them has a net moment of 3.9 μB per formula unit, and the values are for another. Spins are parallel out to 6.93 Å, and opposed in all of the V1–V3 pairs at 7.17 Å and in none of the Co–V3 pairs at 7.23 Å.", "This is the lowest state found from 35 collinear starts. The list's distances and energies, per magnetic atom, are from rougher runs with fewer k-points, on the structure relaxed from parallel spins. The order that ends lowest has none of Co–Co at 2.75 Å and all of V1–V3 at 7.22 Å opposed. With the two compared states relaxed and with the full k-points, this state lies 0.9 meV per magnetic atom below parallel spins. The list leaves out further states, from −0.9 up. The atoms that count as magnetic here are 3/5 of the V and all of the Co."]}}